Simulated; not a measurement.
{"formula": "PdInIrO6", "space_group": "P-31c", "property": "band gap", "method": {"name": "HSE06, without phonons or spin–orbit coupling", "program": "dft", "known_error": "In our one test on a magnet of a 4d or 5d metal HSE06's gap was about 2 eV wider than the measured one, and in 44 magnetic insulators of 3d metals it missed by 0.7 eV on average."}, "notes": ["HSE06's band edges were sought on its k-mesh, at points where the ground state's bands lie at or near their edges, and where its own levels pointed to a narrower gap. So a place that symmetry doesn't fix is usually taken from those bands, and is only rough.", "HSE06 with spin–orbit coupling isn't set up here for magnets.", "Spin–orbit coupling, which is left out, may change this gap.", "An atomic sphere holds only a third to three quarters of a 4d or 5d ion's spin.", "Coordinates of k are in the reciprocal axes of the conventional cell.", "The remaining notes are on the crystal's structure and ground state.", "Without a U, r²SCAN can turn an insulating oxide or halide with moments into a metal.", "The magnetic orders were compared without spin–orbit coupling, which is strong on Ir, and can change which is lowest.", "r²SCAN can give a metal moments that are too large, or that the real one lacks, and can choose the wrong order."], "caution": "Some of these results are doubtful; see the notes after them.", "structure": {"cell": {"a": 5.157, "c": 9.037}, "sites": [["Pd", "2c", "1/3", "2/3", 0.25], ["In", "2b", 0, 0, 0], ["Ir", "2d", "2/3", "1/3", 0.25], ["O", "12i", 0.0063, 0.3576, 0.6327]], "relaxed_in": "r²SCAN", "starting_structure": "a calculated one from the Alexandria database"}, "values": {"band_gap_eV": 0.92, "gap_type": "indirect", "valence_top_at": "near k = (0.27, −0.13, 0.33)", "conduction_bottom_at": "near k = (0.48, 0.02, 0.32)", "least_direct_gap_eV": 1.04, "least_direct_gap_at": "near k = (0.43, −0.05, 0.32)", "band_gap_with_spin_orbit_eV": null, "sizes_of_the_largest_moments_within_atomic_spheres_μB": {"Ir": 0.88, "O": 0.13}}, "ground_state": {"method": "r²SCAN", "program": "dft", "energy_above_hull_meV_per_atom": 106, "band_gap_eV": 0.0, "band_gap_with_spin_orbit_eV": 0.0, "magnetic_order": "antiferromagnetic", "kind_of_order_is_decided_in_this_method": false}, "notes_on_the_results": {"notes": ["HSE06's state is the lower of two that were found with the d or f orbitals filled differently, by 13 meV per atom.", "HSE06 can hold up moments and open a false gap in a compound of a 4d or 5d metal that is really a metal, as many ruthenates and molybdates are.", "The structure was relaxed as a metal's, since r²SCAN leaves it no gap.", "The remaining notes are on the crystal's structure and ground state.", "The magnetic order is undecided, since the lowest states are too close to rank with confidence.", "The Ir ions lie on a symmetry axis and, by a rough count from the net moment, may have their d level partly filled. Uniform strains that split it led to no clearly lower state, but no run started from a Jahn–Teller distortion that alternates from ion to ion. So r²SCAN could have missed a gap that needs such a distortion, or an order of the orbitals or charges.", "Spin–orbit coupling takes the ground state's density of states at the Fermi level from 0.26 to 0.00 per eV per atom."]}, "run_times": {"this_property": ["HSE06 single point with band energies (18 atoms, 75 k-points, bands at 3 k-points, spin-polarised): 4.0 min on 16 vCPUs (AMD EPYC).", "PBEsol+U single point, 3 runs (18 atoms, 18 k-points, spin-polarised): 11 to 20 s each on 4 vCPUs (AMD EPYC), summing to 44 s.", "PBEsol+U search for the lowest filling of the orbitals (18 atoms, 18 k-points, spin-polarised, light settings): 78 s on 4 vCPUs (AMD EPYC).", "PBEsol+U single point, 2 runs (18 atoms, 18 k-points, spin-polarised): 14 to 19 s each on 4 vCPUs (AMD EPYC).", "HSE06 single point with band energies, 4 runs (18 atoms, 75 k-points, spin-polarised): from 3.2 min (bands at 3 k-points) to 4.5 min (bands at 19 k-points) on 16 vCPUs (AMD EPYC), summing to 15 min.", "Together these used 5.3 vCPU-hours."]}}